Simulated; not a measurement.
{"formula": "Ni5SbTe2", "space_group": "I4/mmm", "property": "electric field gradients and quadrupole couplings", "method": {"name": "r²SCAN+rVV10", "program": "our DFT code", "known_error": "In our tests on 74 crystals, 83 quadrupole couplings of various elements lay typically 10% from the measured ones, and within 25% four times in five, though small ones can be far off."}, "notes": ["The gradients are for atoms at rest. Vzz is the tensor's principal value of largest size. A coupling is the size of eQVzz/h, for the isotope's tabulated quadrupole moment Q (Stone, IAEA, INDC(NDS)-0833, 2021). A site's number counts its element's sites in the structure's order.", "Spin–orbit coupling is left out, which can move the gradients at and beside Sb and Te. In our tests it moved some heavy elements' by next to nothing, and Bi's in Bi₂Se₃ by over half."], "caution": "Some of these results are doubtful; see the notes after them.", "structure": {"cell": {"a": 3.775, "c": 18.958}, "sites": [["Ni", "2a", 0, 0, 0], ["Ni", "8g", 0, 0.5, 0.0918], ["Sb", "2b", 0, 0, 0.5], ["Te", "4e", 0, 0, 0.177]], "relaxed_in": "r²SCAN+rVV10", "starting_structure": "a calculated one from the Alexandria database"}, "values": {"sites": {"Ni1": {"Vzz_1e21_V_per_m2": -2.39, "asymmetry": 0.0, "isotope": "61Ni", "quadrupole_coupling_size_MHz": 9.37, "highest_NQR_line_MHz": 4.69}, "Ni2": {"Vzz_1e21_V_per_m2": 2.54, "asymmetry": 0.03, "isotope": "61Ni", "quadrupole_coupling_size_MHz": 9.96, "highest_NQR_line_MHz": 4.98}, "Sb": {"Vzz_1e21_V_per_m2": -2.92, "asymmetry": 0.0, "Vzz_axis": "along c", "isotope": "121Sb", "quadrupole_coupling_size_MHz": 38.3, "highest_NQR_line_MHz": 11.5}, "Te": {"Vzz_1e21_V_per_m2": -5.78, "asymmetry": 0.0}}}, "ground_state": {"method": "r²SCAN+rVV10", "program": "our DFT code", "energy_above_hull_meV_per_atom": 0, "magnetic_order": "none"}, "notes_on_the_results": {"notes": ["By Löwdin's projections, Sb's p orbital along the axis of Vzz holds 1.24 electrons, and the two across it 1.23 each on average. These counts move charge from anions to cations, so they compare only between sites with like neighbours, and to about 0.03 electron. In our tests an imbalance of under 0.2 electron followed the gradient poorly.", "The gradient at Ni1 and Ni2 is less sure than the known error says. In our repeats of gradients over 0.3 × 10²¹ V/m² that passed our other checks, our DFT code's and VASP's sizes differed by over a quarter at 17 of 48 sites of Ni and 12 of 44 of Ir, against 4% of all others.", "At Ni1, Ni2 and Te, a coarser mesh of k-points may change the gradient by up to a quarter, or by 0.04 × 10²¹ V/m² where it is small."]}, "run_times": {"this_property": ["Our DFT code, r²SCAN+rVV10 single point with electric field gradients, 2 runs (8 atoms): 13 s (1,600 k-points) and 16 s (2,700 k-points) on 16 vCPUs (AMD EPYC).", "Our DFT code, r²SCAN+rVV10 single point (8 atoms, 675 k-points): 26 s on 4 vCPUs (AMD EPYC).", "Together these used 9.5 vCPU-minutes."]}}